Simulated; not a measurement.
{"formula": "La5Si3", "space_group": "I4/mcm", "property": "surface energy and work function", "of": {"face": "(0 0 1)", "termination": "half a plane of Si, with 2 La at 1.44 Å beneath it as cut"}, "method": {"name": "r²SCAN on a slab", "program": "dft", "known_error": "In our r²SCAN tests, work functions were 0.2 eV too low on average and up to 0.7 (37 faces of 16 crystals), and five elements' mean surface energies within 21% of measurement; compounds' are untested."}, "notes": ["Those differ slightly, which adds to the error of any difference between the runs, and can by itself fail a check.", "The surface stress is rough: in our test on one face of a metal, it went from 0.8 to 1.9 N/m with the mesh and the thickness.", "The moments are sizes, for each element's outermost atoms, however deep those lie. Each is within a sphere whose radius is about 0.4 of its atom's shortest bond, so a change in that bond at the face changes the value by that alone.", "The cut leaves half of one plane on each side, and a face that ends in a whole plane can have very different values.", "The cut breaks 18.6 La–La (3.31 to 4.08 Å) and 15.5 La–Si (3.29 to 3.51 Å) bonds per nm², for the two new faces together.", "The slab is bare and stoichiometric. A learned potential (PET-OMat) chose its cut and starting positions, from which r²SCAN relaxed it, with its middle held. A reconstruction may have been missed, and no other thickness was tried.", "The remaining notes are on the crystal's structure and ground state.", "r²SCAN can give a metal moments that are too large, or that the real one lacks, and can choose the wrong order."], "caution": "Some of these results are doubtful; see the notes after them.", "structure": {"cell": {"a": 8.035, "c": 14.037}, "sites": [["La", "4c", 0, 0, 0], ["La", "16l", 0.1789, 0.6789, 0.1471], ["Si", "4a", 0, 0, 0.25], ["Si", "8h", 0.3887, 0.8887, 0]], "relaxed_in": "r²SCAN", "starting_structure": "a measured one from the Crystallography Open Database", "slab": {"atoms": 32, "thickness_A": 14.0, "surface_cell": {"a": 8.03, "b": 8.03, "gamma": 90.0}}}, "values": {"surface_energy_J_per_m2": 0.75, "work_function_eV": 3.04, "tensile_surface_stress_averaged_over_directions_N_per_m": 0.5, "outer_atoms_move_out_from_slab_middle_A": {"Si": -0.69}, "moment_within_spheres_of_topmost_atoms_μB": {"La": 0.0}, "their_moment_within_spheres_in_the_crystal_μB": {"La": 0.05}}, "ground_state": {"method": "r²SCAN", "program": "dft", "energy_above_hull_meV_per_atom": 0, "magnetic_order": "ferromagnetic"}, "notes_on_the_results": {"notes": ["The slab loses the crystal's weak moments, of up to 0.35 μB, so its energy is counted from the crystal without them. A run can lose moments even where they would lower its energy, so a slab with moments may be lower.", "The crystal itself has a stress across the face that comes to 0.4 N/m, so the surface stress may be off by about as much.", "Another cut of this face gives 0.81 J/m², as the mean of its two sides.", "The remaining notes are on the crystal's structure and ground state.", "Learned potentials relaxed some other structures of this formula and put them higher, and DFT didn't calculate them, so one may still be lower."]}, "run_times": {"this_property": ["The learned potential PET-OMat, first guess at the structure, which DFT may not use (16 atoms): 8 s on 4 vCPUs (AMD EPYC).", "The learned potential PET-OMat, screening and relaxations of candidate slabs, 3 runs (at most 96 atoms): from 82 s (1 face) to 4.5 min (14 faces) on 16 vCPUs, summing to 7.4 min.", "r²SCAN relaxation in a fixed cell, 8 runs (spin-polarised, cell with vacuum): from 1.9 min (32 atoms, 25 k-points, 5 steps) to 11 min (64 atoms, 12 k-points, 7 steps) on 16 vCPUs (AMD EPYC), summing to 42 min.", "r²SCAN single point, 7 runs: from 39 s (16 atoms, 490 k-points) to 7.3 min (32 atoms, 42 k-points, spin-polarised, cell with vacuum) on 16 vCPUs (AMD EPYC), summing to 23 min.", "r²SCAN single point (64 atoms, 24 k-points, spin-polarised, cell with vacuum): 6.5 min on 32 vCPUs (AMD EPYC).", "r²SCAN single point, 3 runs (spin-polarised): from 30 min (48 atoms, 30 k-points, cell with vacuum) to 48 min (32 atoms, 240 k-points) on 16 vCPUs (AMD EPYC), summing to 2.1 h.", "r²SCAN single point (48 atoms, 30 k-points, spin-polarised, cell with vacuum): 88 min on 32 vCPUs (Intel Xeon).", "r²SCAN relaxation in a fixed cell, 2 runs (48 atoms, 16 k-points, spin-polarised, cell with vacuum): 80 min (8 steps) and 84 min (9 steps) on 16 vCPUs (AMD EPYC).", "r²SCAN relaxation in a fixed cell (48 atoms, 16 k-points, spin-polarised, cell with vacuum, 5 steps): 2.2 h on 32 vCPUs (AMD EPYC).", "r²SCAN relaxation in a fixed cell, with its SCF unconverged (48 atoms, 16 k-points, spin-polarised, cell with vacuum): 45 min on 16 vCPUs (AMD EPYC).", "r²SCAN single point, with its SCF unconverged (48 atoms, 30 k-points, spin-polarised, cell with vacuum): 92 min on 16 vCPUs (AMD EPYC).", "Together these used 254 vCPU-hours.", "These runs were for 6 cuts of its faces together."]}}